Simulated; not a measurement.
{"formula": "CrSbO5", "space_group": "C2/c", "property": "infrared spectrum", "method": {"name": "r²SCAN+U (U = 1 eV on Cr), from the harmonic vibrations at Γ and the Born charges, with those charges from Berry phases, and with the electronic permittivity in HSE06", "program": "dft", "known_error": "In our tests of r²SCAN on 200 measured infrared and Raman lines of 41 crystals, half of the frequencies were within 1.6% and nine in ten within 7%, soft ones worst, but no intensity was compared with a measurement; none of those tests was on a magnet."}, "notes": ["In our tests HSE06's electronic permittivity was 5% below the measured one in MnO, and 7 to 25% below PBEsol+U's in four oxides.", "By symmetry, the optical modes are 8Ag + 10Bg, seen in Raman spectra alone; and 10Au + 11Bu, seen in infrared spectra alone.", "Only a few kinds of bond are examined in naming a mode's motion, so it may also stretch others.", "The lines are at their harmonic, transverse frequencies. Stability away from Γ wasn't calculated. Intensities are areas, averaged over directions and for a mole of the formula as it's written. A relative one has the largest as 100, and is null where symmetry forbids the line. Brackets give the direction of the field that is absorbed. Only the main shares of the kinetic energy are given.", "The values leave out spin–orbit coupling.", "The remaining notes are on the crystal's structure and ground state.", "r²SCAN+U can choose the wrong magnetic order, or give one to a crystal that really has none."], "caution": "Some of these results are doubtful; see the notes after them.", "values": {"infrared_active_lines": 21, "strongest_line_cm-1": 804, "its_intensity_km_per_mol": 1766, "total_intensity_km_per_mol": 7519, "highest_polar_longitudinal_frequency_cm-1": 973, "lines": [{"frequency_cm-1": 68, "symmetry": "Bg", "relative_intensity": null, "raman_active": true, "kinetic_energy": "O 76%, Cr 24%"}, {"frequency_cm-1": 97, "symmetry": "Bu (⊥ b)", "relative_intensity": 3, "raman_active": false, "kinetic_energy": "Sb 63%, O 28%"}, {"frequency_cm-1": 115, "symmetry": "Au (∥ b)", "relative_intensity": 2, "raman_active": false, "kinetic_energy": "Sb 52%, O 46%"}, {"frequency_cm-1": 138, "symmetry": "Bg", "relative_intensity": null, "raman_active": true, "kinetic_energy": "O 86%"}, {"frequency_cm-1": 149, "symmetry": "Ag", "relative_intensity": null, "raman_active": true, "kinetic_energy": "O 78%, Cr 22%", "motion": "shifts CrO₄ groups"}, {"frequency_cm-1": 186, "symmetry": "Bu (⊥ b)", "relative_intensity": 6, "raman_active": false, "kinetic_energy": "O 40%, Sb 36%, Cr 24%"}, {"frequency_cm-1": 194, "symmetry": "Bu (⊥ b)", "relative_intensity": 11, "raman_active": false, "kinetic_energy": "O 82%, Sb 17%", "motion": "turns CrO₄ groups"}, {"frequency_cm-1": 197, "symmetry": "Bg", "relative_intensity": null, "raman_active": true, "kinetic_energy": "O 52%, Cr 48%"}, {"frequency_cm-1": 228, "symmetry": "Au (∥ b)", "relative_intensity": 0, "raman_active": false, "kinetic_energy": "O 57%, Sb 40%"}, {"frequency_cm-1": 238, "symmetry": "Bu (⊥ b)", "relative_intensity": 5, "raman_active": false, "kinetic_energy": "O 82%"}, {"frequency_cm-1": 240, "symmetry": "Au (∥ b)", "relative_intensity": 21, "raman_active": false, "kinetic_energy": "Sb 51%, O 49%"}, {"frequency_cm-1": 251, "symmetry": "Bu (⊥ b)", "relative_intensity": 22, "raman_active": false, "kinetic_energy": "O 47%, Sb 34%, Cr 19%"}, {"frequency_cm-1": 259, "symmetry": "Ag", "relative_intensity": null, "raman_active": true, "kinetic_energy": "O 79%, Cr 21%"}, {"frequency_cm-1": 288, "symmetry": "Bg", "relative_intensity": null, "raman_active": true, "kinetic_energy": "O 78%, Cr 22%"}, {"frequency_cm-1": 293, "symmetry": "Au (∥ b)", "relative_intensity": 5, "raman_active": false, "kinetic_energy": "O 51%, Sb 29%, Cr 20%"}, {"frequency_cm-1": 298, "symmetry": "Bu (⊥ b)", "relative_intensity": 21, "raman_active": false, "kinetic_energy": "O 81%", "motion": "bends CrO₄ groups"}, {"frequency_cm-1": 320, "symmetry": "Bg", "relative_intensity": null, "raman_active": true, "kinetic_energy": "O 93%"}, {"frequency_cm-1": 334, "symmetry": "Ag", "relative_intensity": null, "raman_active": true, "kinetic_energy": "O 91%", "motion": "bends CrO₄ groups"}, {"frequency_cm-1": 342, "symmetry": "Au (∥ b)", "relative_intensity": 2, "raman_active": false, "kinetic_energy": "O 78%", "motion": "bends CrO₄ groups"}, {"frequency_cm-1": 390, "symmetry": "Ag", "relative_intensity": null, "raman_active": true, "kinetic_energy": "O 100%"}, {"frequency_cm-1": 419, "symmetry": "Bg", "relative_intensity": null, "raman_active": true, "kinetic_energy": "O 85%, Cr 15%", "motion": "bends CrO₄ groups"}, {"frequency_cm-1": 425, "symmetry": "Ag", "relative_intensity": null, "raman_active": true, "kinetic_energy": "O 84%, Cr 16%", "motion": "bends CrO₄ groups"}, {"frequency_cm-1": 427, "symmetry": "Au (∥ b)", "relative_intensity": 9, "raman_active": false, "kinetic_energy": "O 75%, Sb 19%"}, {"frequency_cm-1": 435, "symmetry": "Bu (⊥ b)", "relative_intensity": 6, "raman_active": false, "kinetic_energy": "O 69%, Cr 19%", "motion": "stretches Sb–O"}, {"frequency_cm-1": 457, "symmetry": "Bg", "relative_intensity": null, "raman_active": true, "kinetic_energy": "O 85%", "motion": "bends CrO₄ groups"}, {"frequency_cm-1": 461, "symmetry": "Au (∥ b)", "relative_intensity": 9, "raman_active": false, "kinetic_energy": "O 68%, Sb 31%"}, {"frequency_cm-1": 464, "symmetry": "Ag", "relative_intensity": null, "raman_active": true, "kinetic_energy": "O 100%", "motion": "bends CrO₄ groups"}, {"frequency_cm-1": 470, "symmetry": "Bu (⊥ b)", "relative_intensity": 7, "raman_active": false, "kinetic_energy": "O 68%, Cr 17%", "motion": "bends CrO₄ groups"}, {"frequency_cm-1": 490, "symmetry": "Au (∥ b)", "relative_intensity": 0, "raman_active": false, "kinetic_energy": "O 77%, Sb 17%", "motion": "stretches Sb–O"}, {"frequency_cm-1": 697, "symmetry": "Bg", "relative_intensity": null, "raman_active": true, "kinetic_energy": "O 78%, Cr 22%", "motion": "stretches Cr–O antisymmetrically"}, {"frequency_cm-1": 708, "symmetry": "Bg", "relative_intensity": null, "raman_active": true, "kinetic_energy": "O 86%", "motion": "stretches Sb–O"}, {"frequency_cm-1": 745, "symmetry": "Bu (⊥ b)", "relative_intensity": 93, "raman_active": false, "kinetic_energy": "O 77%, Cr 22%", "motion": "stretches Cr–O antisymmetrically"}, {"frequency_cm-1": 766, "symmetry": "Ag", "relative_intensity": null, "raman_active": true, "kinetic_energy": "O 68%, Cr 32%", "motion": "stretches Cr–O antisymmetrically"}, {"frequency_cm-1": 789, "symmetry": "Bu (⊥ b)", "relative_intensity": 55, "raman_active": false, "kinetic_energy": "O 89%", "motion": "stretches Sb–O"}, {"frequency_cm-1": 804, "symmetry": "Au (∥ b)", "relative_intensity": 100, "raman_active": false, "kinetic_energy": "O 69%, Cr 31%", "motion": "stretches Cr–O antisymmetrically"}, {"frequency_cm-1": 851, "symmetry": "Bu (⊥ b)", "relative_intensity": 50, "raman_active": false, "kinetic_energy": "O 75%, Cr 25%", "motion": "stretches Cr–O antisymmetrically"}, {"frequency_cm-1": 871, "symmetry": "Ag", "relative_intensity": null, "raman_active": true, "kinetic_energy": "O 100%", "motion": "stretches Cr–O symmetrically"}, {"frequency_cm-1": 874, "symmetry": "Au (∥ b)", "relative_intensity": 0, "raman_active": false, "kinetic_energy": "O 99%", "motion": "stretches Cr–O symmetrically"}, {"frequency_cm-1": 926, "symmetry": "Bg", "relative_intensity": null, "raman_active": true, "kinetic_energy": "O 80%, Cr 20%", "motion": "stretches Cr–O antisymmetrically"}]}, "structure": {"cell": {"a": 6.821, "b": 8.603, "c": 7.157, "beta": 112.81}, "sites": [["Cr", "4e", 0, 0.3328, 0.25], ["Sb", "4a", 0, 0, 0], ["O", "4e", 0, 0.9167, 0.25], ["O", "8f", 0.0971, 0.2103, 0.1213], ["O", "8f", 0.1915, 0.4429, 0.421]], "relaxed_in": "r²SCAN+U (U = 1 eV on Cr)", "starting_structure": "a calculated one from the Open Quantum Materials Database"}, "ground_state": {"method": "r²SCAN+U", "program": "dft", "energy_above_hull_meV_per_atom": 120, "magnetic_order": "antiferromagnetic"}, "notes_on_the_results": {"notes": ["The second strongest line, at 745 cm⁻¹, is 93% as strong as the strongest, so a small error could make them change places.", "The Born charges, as means over directions and each element's atoms, are 4.07 for Cr, 5.88 for Sb and −1.99 for O. A line's dipole needn't follow from the mean Born charges, since their principal values run from 2.98 to 4.93 for Cr, from 3.39 to 7.91 for Sb and from −4.81 to −0.66 for O.", "The remaining notes are on the crystal's structure and ground state.", "In our tests on oxides of tetravalent or pentavalent Cr, so narrow a gap in r²SCAN with a U was typically a quarter of HSE06's. So it may be several times too narrow, though the only one that we could set against measurement was too wide."]}, "run_times": {"this_property": ["r²SCAN+U finite-difference Γ-point phonons with their ground state (28 atoms, 60 k-points, spin-polarised): 14 min on 16 vCPUs (AMD EPYC).", "r²SCAN+U single point with Berry-phase polarisation, 22 runs (28 atoms, 180 k-points, spin-polarised): 28 s to 2.1 min each on 16 vCPUs (AMD EPYC), summing to 41 min.", "HSE06 single point (28 atoms, 24 k-points, spin-polarised): 10 min on 16 vCPUs (AMD EPYC).", "HSE06 DFPT permittivity and Born charges with their ground state (28 atoms, 24 k-points, further k-points of its own for the field's response, spin-polarised): 10 min on 32 vCPUs (AMD EPYC).", "Together these used 23 vCPU-hours."]}}